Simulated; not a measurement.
{"formula": "HfMn2", "space_group": "P6_3/mmc", "property": "relaxed structure and ground state", "method": {"name": "PBE0", "program": "dft", "in_general": "The crystal is relaxed with density functional theory in a plane-wave PAW code, using PBE0, a hybrid functional with a quarter of exact exchange, with spin. DFT starts from a learned potential's guess (PET-MAD or PET-OMat) where that lies near the starting structure, and from the starting structure too where the guess goes far. A few collinear magnetic orders are tried wherever a moment survives, and the relaxation keeps the starting symmetry unless such an order lowers it. All this is at 0 K, for perfectly ordered crystals, without zero-point energy, spin–orbit coupling, a Hubbard U or long-range dispersion forces. Here r²SCAN relaxes each crystal first and searches its magnetic orders. PBE0 then relaxes it again on a coarser k-mesh, and its energy is corrected to the usual mesh by the change that r²SCAN shows between the two. In HSE06, where we tested it, that leaves an error of about 2 meV per atom in an insulator, and up to 20 in a metal. Where both functionals give a crystal no moments and a gap of over 0.15 eV, and r²SCAN shows that the coarser mesh displaces its structure, that is corrected in the same way.", "caveats": ["In a magnetic alloy or element, PBE0 has several states of the d orbitals, and one of lower symmetry may lie below this one. In our tests in HSE06 one did in four of eight such metals, by 0.04 to 0.21 eV per atom. Opposed spins can themselves lower the symmetry and reach such a state, so the difference between the two orders may be off by as much."]}, "notes": ["In a magnetic alloy or element, PBE0 has several states of the d orbitals, and one of lower symmetry may lie below this one. In our tests in HSE06 one did in four of eight such metals, by 0.04 to 0.21 eV per atom. Opposed spins can themselves lower the symmetry and reach such a state, so the difference between the two orders may be off by as much.", "PBE0 began from r²SCAN's result, and ran on a coarser k-mesh. Its energy is corrected to the usual mesh by the change that r²SCAN shows between the two, which in a metal leaves it uncertain by 5 to 20 meV per atom."], "structure": {"cell": {"a": 5.407, "c": 8.618}, "sites": [["Hf", "4f", "1/3", "2/3", 0.0645], ["Mn", "2a", 0, 0, 0], ["Mn", "6h", 0.8278, 0.6556, 0.25]], "relaxed_in": "PBE0", "starting_structure": "a measured one from the Crystallography Open Database", "before_relaxation": {"space_group": "P6_3/mmc", "cell": {"a": 4.995, "c": 8.213}, "sites": [["Hf", "4f", "1/3", "2/3", 0.063], ["Mn", "2a", 0, 0, 0], ["Mn", "6h", 0.833, 0.666, 0.25]]}}, "values": {"volume_Å3_per_atom": 18.18, "density_g_per_cm3": 8.78, "formation_energy_eV_per_atom": -0.01, "band_gap_eV": 0.0, "magnetic_order": "antiferromagnetic", "net_spin_moment_μB_per_formula_unit": 0.0, "largest_atomic_spin_moment_μB": 4.13}, "measured": ["Measured at an unlisted temperature: a = 4.995 Å and c = 8.213 Å (Wernick and Haszko, Journal of Physics and Chemistry of Solids 18, 207, 1961; COD 1523075). The relaxed volume is 23.0% larger. In the measured cell, the relaxed fractional coordinates put every atom within 0.05 Å of its measured place."], "notes_on_the_results": {"notes": ["Relaxed HfMn₂: space group P6_3/mmc, 12 atoms in the primitive cell, 18.18 Å³ per atom, 8.78 g/cm³", "Neighbours: Hf has 12 Mn (3 at 3.10, 6 at 3.14 and 3 at 3.17 Å) and 4 Hf (1 at 3.20 and 3 at 3.31 Å). Mn1 has 6 Mn at 2.69 Å and 6 Hf at 3.17 Å [icosahedron]. Mn2 has 6 Mn (2 at 2.61, 2 at 2.69 and 2 at 2.79 Å) and 6 Hf (2 at 3.10 and 4 at 3.14 Å) [icosahedron].", "Formation energy: −0.010 eV per atom, from hcp Hf (space group P6_3/mmc) and antiferromagnetic δ-Mn (space group Im-3m, not its usual form).", "Magnetism: antiferromagnetic, with no net moment. Spins are opposed in 2/3 of the Mn2–Mn2 pairs at 2.61 Å and in all of the Mn1–Mn2 pairs at 2.69 Å. The moments within atomic spheres, whose radii are about 0.4 of each atom's shortest bond and so grow with it, are Hf ±0.48; Mn1 ±4.13; Mn2 ±4.05 and ±3.99 μB. r²SCAN searched the magnetic orders from 38 collinear starts, and its best whose large Mn spins aren't parallel was then relaxed in PBE0 too. In PBE0 that lies 175 meV per Mn below the state whose large Mn spins are parallel, give or take 30 on these k-meshes. In r²SCAN itself, the best order whose large Mn spins aren't parallel lies 199 meV per Mn below the state whose large Mn spins are parallel.", "This state strains the crystal by up to 1.3% and shifts atoms by up to 0.10 Å, which is averaged out in the structure above.", "r²SCAN had relaxed the crystal to 15.83 Å³ per atom.", "Band gap (PBE0): none, so it is a metal."]}, "run_times": {"this_calculation": ["r²SCAN single point, 7 runs (12 atoms, spin-polarised): from 23 s (75 k-points) to 4.1 min (245 k-points, light settings) on 4 vCPUs, summing to 7.4 min.", "r²SCAN single point (12 atoms, 245 k-points, spin-polarised, light settings): 3.8 min on 16 vCPUs (AMD EPYC).", "r²SCAN single point (24 atoms, 160 k-points, spin-polarised, light settings): 6.0 min on 32 vCPUs (AMD EPYC).", "r²SCAN relaxation, 9 runs (spin-polarised): from 12 s (12 atoms, 320 k-points, 6 steps) to 3.0 min (12 atoms, 320 k-points, 8 steps) on 16 vCPUs, summing to 8.8 min.", "r²SCAN single point, 20 runs (12 atoms): from 7 s (245 k-points, light settings) to 5.0 min (245 k-points, spin-polarised, light settings) on 4 vCPUs, summing to 14 min.", "r²SCAN single point, 21 runs (spin-polarised): from 10 s (12 atoms, 600 k-points) to 58 s (24 atoms, 160 k-points, light settings) on 16 vCPUs, summing to 10 min.", "PBE0 single point, 3 runs (spin-polarised): from 8.8 min (12 atoms, 108 k-points) to 54 min (24 atoms, 54 k-points) on 32 vCPUs, summing to 79 min.", "PBE0 single point, with its SCF unconverged, 2 runs (12 atoms, 108 k-points, spin-polarised): 67 s to 1.8 min each on 32 vCPUs (AMD EPYC).", "PBE0 relaxation, 2 runs (spin-polarised): 17 min (12 atoms, 108 k-points, 6 steps) and 4.2 h (24 atoms, 54 k-points, 8 steps) on 32 vCPUs (Intel Xeon).", "Together these used 197 vCPU-hours."]}}